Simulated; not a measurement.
{"formula": "Sn3Se3S", "space_group": "Cmcm", "property": "plasma frequency and Fermi velocity", "method": {"name": "r²SCAN+rVV10", "program": "The DFT code and BoltzTraP2 26.3.1", "known_error": "In our tests on 28 metals, its plasma frequencies missed the measured ones by 13% in the median and were mostly too high, most of all in the magnets Fe and FeSn, at 1.7 and 2.6 times the measured."}, "notes": ["BoltzTraP2 interpolated the bands from 625 irreducible k-points. The sums over the Fermi surface are at 300 K, without spin–orbit coupling. The plasma frequency is Drude's, unscreened. All electrons are taken to have one mean free path λ, which isn't calculated. Correlations that make electrons heavier are left out."], "values": {"plasma_frequency_eV": 3.35, "rms_fermi_velocity_1e5_m_per_s": 5.25, "resistivity_times_mean_free_path_1e-16_ohm_m2": 25.1, "lowest_plasma_frequency_eV": 2.79, "highest_plasma_frequency_eV": 4.21, "resistivity_times_mean_free_path_along_best_axis_1e-16_ohm_m2": 17.1, "resistivity_times_mean_free_path_along_worst_axis_1e-16_ohm_m2": 33.0}, "structure": {"cell": {"a": 11.18, "b": 11.543, "c": 5.752}, "sites": [["Sn", "4c", 0, 0.1285, 0.25], ["Sn", "8g", 0.2335, 0.3762, 0.25], ["Se", "4c", 0, 0.8746, 0.25], ["Se", "8g", 0.245, 0.6264, 0.25], ["S", "4c", 0, 0.3511, 0.25]], "relaxed_in": "r²SCAN+rVV10", "starting_structure": "a calculated one from the Alexandria database"}, "ground_state": {"method": "r²SCAN+rVV10", "program": "dft", "energy_above_hull_meV_per_atom": 109, "magnetic_order": "none"}, "notes_on_the_results": {"notes": ["The plasma frequency is 4.21 eV along c, 2.84 along b and 2.79 along a, with a root mean square of 3.35. On their own k-mesh, these sums have 0.41 states per eV and atom at the Fermi level.", "The resistivity times λ is 17.1 × 10⁻¹⁶ Ω m² along c, 32.4 along a and 33.0 along b, with a harmonic mean of 25.1.", "The remaining notes are on the crystal's structure and ground state.", "Another structure of this formula, one from Alexandria in space group P2_1/m, lies 75 meV per atom below the crystal."]}, "run_times": {"this_property": ["r²SCAN+rVV10 single point with band energies, 7 runs (14 atoms, 128 k-points): from 12 s (bands at 45 k-points) to 42 s (bands at 625 k-points) on 16 vCPUs, summing to 2.9 min.", "BoltzTraP2, band interpolation and Boltzmann transport, 4 runs (14 atoms, 6 bands): from 3 s (45 irreducible k-points) to 5 s (625 irreducible k-points) on 4 vCPUs (AMD EPYC), summing to 15 s.", "Together these used 47 vCPU-minutes."]}}